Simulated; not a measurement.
{"formula": "Bi4F15", "space_group": "R-3c", "property": "magnetic moments under pressure", "method": {"name": "r²SCAN, from cells of slightly less and more volume with the shape and atoms relaxed, at 0 K", "program": "dft", "known_error": "In our tests of r²SCAN on three strongly magnetic metals, the net moment's fall with pressure was within 12% of the measured one in two of them, but three times too small in YFe₂, and in 29 crystals whose d ln m/d ln V was 1 or more, another meta-GGA found no magnetic order in half, and typically differed by a factor of two in the rest."}, "notes": ["The values leave out spin–orbit coupling.", "The remaining notes are on the crystal's structure and ground state.", "Without a U, r²SCAN can turn an insulating oxide or halide with moments into a metal.", "r²SCAN can give a metal moments that are too large, or that the real one lacks, and can choose the wrong order."], "caution": "The crystal's structure or ground state is in some doubt; see the notes after the results.", "values": {"log_moment_slope_with_log_volume": null, "hydrostatic_bulk_modulus_GPa": 53.8}, "structure": {"cell": {"a": 13.17, "c": 11.868}, "sites": [["Bi", "6a", 0, 0, 0.25], ["Bi", "18e", 0.4223, 0, 0.25], ["F", "18e", 0.7249, 0, 0.25], ["F", "36f", 0.0575, 0.4766, 0.633], ["F", "36f", 0.0611, 0.1414, 0.1494]], "relaxed_in": "r²SCAN", "starting_structure": "a guess, made by putting other elements into another crystal's structure, and relaxing or resizing it with learned potentials"}, "ground_state": {"method": "r²SCAN", "program": "dft", "energy_above_hull_meV_per_atom": 3, "magnetic_order": "ferromagnetic", "kind_of_order_is_decided_in_this_method": false}, "notes_on_the_results": {"notes": ["With 2% less and more volume (steps of 0.02 in ln V), and the shape and atoms relaxed, in the same magnetic order, the pressure changes by +1.09 and −1.06 GPa, which is a bulk modulus of 53.8 GPa. Each 1% of volume changes a by 0.42% and c by 0.17%.", "The moments are too weak for a slope, at 0.034 μB per atom. From the squeezed cell to the stretched one, the integral of the spin density's size is 0.031, 0.034 and 0.038 μB per atom.", "The remaining notes are on the crystal's structure and ground state.", "The magnetic order is undecided, since the lowest states are too close to rank with confidence.", "The ground state's Fermi level lies about 0.3 eV below a gap of about 1.0 eV, with 2 holes between them for every 38 atoms.", "By the formula's charges, its Bi has a partly filled s shell, so in the real crystal those ions may split into two valences, and have no moments. In our tests the lowest forms of BaBiO₃, SrBiO₃ and BiO₂ had two Bi sites and no moments."]}, "run_times": {"this_property": ["r²SCAN relaxation in a fixed cell, 5 runs (38 atoms, 160 k-points, spin-polarised): from 54 s (1 step) to 3.2 min (6 steps) on 16 vCPUs, summing to 9.0 min."]}}